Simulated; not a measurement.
{"formula": "Ba6PSe2Br3", "space_group": "C2/m", "property": "Bader charges", "method": {"name": "r²SCAN+rVV10, with Bader's analysis of the density", "program": "our DFT code", "known_error": "In our tests on over 100 crystals, our DFT code's and VASP's mean charges of an element differed by 0.01 e in the median, and by about 0.3 e at most, in perchlorates, where our DFT code's match a calculation with all the electrons."}, "notes": ["A Bader charge is not an oxidation state: in a salt it's usually smaller, and in an alloy it also counts how the atoms share the space.", "Our own script averages the atoms' charges, and gives any maximum of the density on a bond between two like atoms of a non-metal or metalloid to those atoms.", "Electrons between the atoms, as in an electride, count as an atom's unless the density has a maximum there."], "structure": {"cell": {"a": 8.069, "b": 13.973, "c": 8.07, "beta": 109.44}, "sites": [["Ba", "4i", 0.2482, 0, 0.7709], ["Ba", "8j", 0.2383, 0.1622, 0.2281], ["P", "2a", 0, 0, 0], ["Se", "4g", 0, 0.3336, 0], ["Br", "2d", 0, 0.5, 0.5], ["Br", "4h", 0, 0.1687, 0.5]], "relaxed_in": "r²SCAN+rVV10", "starting_structure": "a calculated one from the Alexandria database"}, "values": {"mean_charges_e": {"Ba": 1.3, "P": -1.99, "Se": -1.52, "Br": -0.93}, "mean_basin_volumes_Å3": {"Ba": 29.9, "P": 42.6, "Se": 42.0, "Br": 41.0}}, "ground_state": {"method": "r²SCAN+rVV10", "program": "our DFT code", "energy_above_hull_meV_per_atom": 0, "magnetic_order": "none"}, "run_times": {"this_property": ["Our DFT code, r²SCAN+rVV10 single point with Bader charges (12 atoms, 6×6×6 k-mesh): 37 s on 16 vCPUs (Intel Xeon)."]}}